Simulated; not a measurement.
{"formula": "Pd4Pt3", "space_group": "C2/m", "property": "relaxed structure and formation energy", "method": {"name": "r²SCAN", "program": "dft", "known_error": "On alloys and other crystals with few anions or none in our tests, it missed measured formation enthalpies by 0.05 eV per atom and volumes by 1.5% on average. Its competing phases and elements may have used any of our builds. Put on one zero, their energies agreed within 0.13 meV per atom in nine of ten, but about one magnetic run in fifty ended in another state."}, "notes": ["A learned potential took the relaxation's first steps, and DFT finished it. No distortion of lower symmetry was looked for, except any that an order of spins or orbitals brings, so the crystal may be unstable against one.", "The values with spin–orbit coupling rest on a further run, with no atom moved. All the others leave it out.", "The hull is built from a list of measured and predicted phases of these elements, in the same method. Most of those were relaxed by a learned potential and then loosely by DFT, which in a few left the potential's cell as it was.", "In our tests the cohesive energies of 22 transition metals missed by 0.4 eV per atom on average, and a compound carries its elements' errors in proportion.", "The states at the Fermi level are averaged over about 0.1 eV.", "A label such as Pd1 counts that element's sites, in the structure's order.", "The formation energy is relative to fcc Pd (ferromagnetic in r²SCAN, unlike the real metal; the moments lower that metal by about 10 meV per Pd atom) and fcc Pt.", "Our list of phases has no other structure of this formula, so none was compared."], "structure": {"cell": {"a": 13.246, "b": 2.702, "c": 6.748, "beta": 116.73}, "sites": [["Pd", "4i", 0.0763, 0, 0.7042], ["Pd", "4i", 0.3621, 0, 0.595], ["Pt", "2a", 0, 0, 0], ["Pt", "4i", 0.221, 0, 0.1478]], "relaxed_in": "r²SCAN", "before_relaxation": {"source": "a calculated one from the Alexandria database", "space_group": "C2/m", "cell": {"a": 13.363, "b": 2.727, "c": 6.807, "beta": 116.83}, "sites": [["Pd", "4i", 0.0765, 0, 0.7044], ["Pd", "4i", 0.3624, 0, 0.5961], ["Pt", "2a", 0, 0, 0], ["Pt", "4i", 0.2211, 0, 0.1476]]}}, "values": {"formation_energy_eV_per_atom": 0.042, "energy_above_hull_meV_per_atom": 78, "cohesive_energy_eV_per_atom": 4.74, "band_gap_eV": 0.0, "states_at_fermi_level_per_eV_per_atom": 1.32, "unenhanced_sommerfeld_coefficient_mJ_per_K2_per_mol_of_atoms": 3.1, "density_g_per_cm3": 15.57, "volume_Å3_per_atom": 15.41, "magnetic_order": "none", "formation_energy_with_spin_orbit_eV_per_atom": 0.037, "band_gap_with_spin_orbit_eV": 0.0, "states_at_fermi_level_with_spin_orbit_per_eV_per_atom": 1.25, "dimensions_of_bonding": 3, "is_polar": false, "nearest_neighbours_Å": {"Pd–Pd": 2.58, "Pd–Pt": 2.61, "Pt–Pt": 2.63}, "neighbours": {"Pd1": "7 Pd at 2.58 to 2.92 Å and 4 Pt (1 at 2.61, 1 at 2.73 and 2 at 2.76 Å)", "Pd2": "8 Pd at 2.70 to 2.98 Å and 5 Pt (1 at 2.74, 2 at 2.79 and 2 at 2.85 Å)", "Pt1": "6 Pd (2 at 2.61 and 4 at 2.85 Å) and 4 Pt (2 at 2.63 and 2 at 2.70 Å)", "Pt2": "5 Pt (1 at 2.63, 2 at 2.70 and 2 at 2.79 Å) and 6 Pd at 2.73 to 2.79 Å"}, "lowest_mixture_of_other_formulas": [{"formula": "Pd5Pt3", "space_group": "R-3m", "share_of_atoms": 0.571, "formation_energy_eV_per_atom": -0.035, "structure_is_from": "Alexandria"}, {"formula": "PdPt", "space_group": "R-3m", "share_of_atoms": 0.429, "formation_energy_eV_per_atom": -0.04, "structure_is_from": "the Materials Project"}], "energy_above_that_mixture_meV_per_atom": 78}, "notes_on_the_results": {"notes": ["No lower state came from starting with parallel or opposed spins."]}, "run_times": {"relaxation_and_ground_state": ["The learned potential PET-MAD, first guess at the structure, which DFT may not use (7 atoms): 14 s on 4 vCPUs (AMD EPYC).", "r²SCAN single point, 15 runs: from 6 s (7 atoms, 320 k-points, light settings) to 53 s (14 atoms, 192 k-points, spin-polarised, light settings) on 4 vCPUs, summing to 4.1 min.", "r²SCAN single point, 5 runs: from 7 s (7 atoms, 320 k-points, spin-polarised, light settings) to 20 s (14 atoms, 160 k-points, spin-polarised, light settings) on 16 vCPUs, summing to 53 s.", "r²SCAN relaxation (7 atoms, 400 k-points, 6 steps): 16 s on 4 vCPUs (AMD EPYC).", "r²SCAN relaxation (7 atoms, 864 k-points, 4 steps): 18 s on 16 vCPUs (AMD EPYC).", "r²SCAN single point with band energies (7 atoms, 450 k-points, bands at 514 k-points): 40 s on 4 vCPUs (Intel Xeon 6975P-C).", "r²SCAN single point with density of states (7 atoms, 225 k-points, 1,800-point k-mesh for the density of states): 13 s on 4 vCPUs (AMD EPYC 9R45).", "r²SCAN+SOC single point with density of states (7 atoms, 225 k-points, 1,800-point k-mesh for the density of states): 33 s on 16 vCPUs (AMD EPYC).", "Together these used 50 vCPU-minutes."]}}